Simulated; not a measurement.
{"formula": "RbAuZrS3", "space_group": "P2_1/m", "property": "band gap", "method": {"name": "HSE06, without phonons or spin–orbit coupling, but for the values that name the coupling", "program": "dft", "known_error": "In our tests on 27 semiconductors to which it gave under 1 eV, HSE06 missed the measured gap by 0.2 eV on average."}, "notes": ["The change that spin–orbit coupling makes to the gap is from HSE06 made self-consistent with it.", "In our tests on 16 gaps under 4 eV, HSE06 with the coupling was 0.2 eV narrower than measured on average, and it can be 1 eV narrower in an ionic crystal.", "Coordinates of k are in the reciprocal axes of the conventional cell."], "structure": {"cell": {"a": 8.646, "b": 3.729, "c": 9.717, "beta": 110.79}, "sites": [["Rb", "2e", 0.2221, 0.25, 0.2421], ["Au", "2e", 0.1148, 0.25, 0.543], ["Zr", "2e", 0.6808, 0.25, 0.1549], ["S", "2e", 0.1254, 0.25, 0.8586], ["S", "2e", 0.54, 0.25, 0.8709], ["S", "2e", 0.6948, 0.25, 0.4226]], "relaxed_in": "r²SCAN+rVV10", "starting_structure": "a calculated one from the Alexandria database"}, "values": {"band_gap_eV": 0.54, "gap_type": "indirect", "valence_top_at": "zone-boundary point k = (0.5, 0, −0.5)", "conduction_bottom_at": "zone-boundary point k = (0.5, 0, 0)", "least_direct_gap_eV": 0.58, "least_direct_gap_at": "zone-boundary point k = (0.5, 0, 0)", "band_gap_with_spin_orbit_eV": 0.62, "gap_type_with_spin_orbit": "indirect, but nearly direct", "least_direct_gap_with_spin_orbit_eV": 0.65}, "ground_state": {"method": "r²SCAN+rVV10", "program": "dft", "energy_above_hull_meV_per_atom": 9, "band_gap_eV": 0.52, "band_gap_with_spin_orbit_eV": 0.58, "magnetic_order": "none"}, "run_times": {"this_property": ["HSE06 single point with band energies, 2 runs (12 atoms): 14 s (70 k-points, bands at 3 k-points) and 23 s (18 k-points, bands at 2 k-points) on 16 vCPUs.", "HSE06+SOC single point with band energies (12 atoms, 18 k-points, bands at 2 k-points): 2.3 min on 16 vCPUs (Intel Xeon).", "Together these used 47 vCPU-minutes."]}}